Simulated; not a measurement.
{"fragment": "CH2C(CH2)N", "formula": "C3H4N", "face": "δ-Ni₂Si(100)", "about": "Part of a network of reactions for the thermal atomic layer deposition of Ni2Si on itself. The slab was cut from the crystal at rev-vdW-DF2's lattice (a = 5.016, b = 3.715, c = 7.040 Å), and is 6.9 Å thick, with its lowest 44% of atoms held and Ni outermost. In rev-vdW-DF2 it had the lowest surface energy, by only 1 to 3%, of 57 endings of 9 low-index faces that aren't polar, each in its smallest cell, at chemical potentials midway between those of the film's equilibria with its two neighbouring solids. In rev-vdW-DF2's tests of this slab with Cl, CO and an adatom, a finer k-mesh than the energies' moved an energy of adsorption by up to 0.007 eV (0.5%), a wider cell (where the site was the same) by 0.009 eV (0.7%), and more held layers by 0.07 eV (5.0%), where the percentages are of those energies' mean size. The film is taken to be this form of the crystal, though it may grow in another, or be amorphous.", "method": "Plane-wave PAW DFT. rev-vdW-DF2 made the structures and vibrations, from starts that learned potentials proposed, and r²SCAN+rVV10, optB88-vdW and RPBE are single points on those structures. optB88-vdW is close kin to rev-vdW-DF2, so their agreement shows little, and RPBE has no dispersion, so it binds large fragments too weakly. A star marks what is adsorbed. Each fragment is alone in its cell on a clean face, where a film that grows is crowded and rough. Energies are electronic, with no zero-point energy unless they say so. The slab is Ni48Si24, with its lowest 32 atoms held, in a cell of 1.05 nm² by 22.5 Å, with a dipole correction. Its k-mesh is 2×2 shifted for structures and 3×3 for energies, which are extrapolated from a Gaussian smearing of 0.2 eV. Each energy had a search for lower electronic states. rev-vdW-DF2's also tested for a magnet, and the other methods have spin only where it found one. Free molecules and solids were relaxed in rev-vdW-DF2 too, in cells and meshes of their own, and each method has one cutoff for them and the slab. Atoms count as bonded within 1.22 times the sum of their covalent radii plus 0.1 Å, and hollows of different stacking aren't told apart. Wavenumbers are with the slab held still, so by the reduced mass the stretch of a bond to one of its atoms is too low, by up to about half where that atom is much the lighter.", "search": "The learned potential PET-MAD relaxed 112 starts, which were made by docking it at random sites. It then tried 64 changes to the lowest. Another learned potential relaxed 144 more starts. DFT relaxed 5 of the proposed structures.", "known_errors": ["Against 9 binding energies of H, O and small molecules on Ru, Rh and Ir, derived from measurements, the mean absolute error was 0.33 eV (29% of the mean size) in rev-vdW-DF2, 0.49 (43%) in r²SCAN+rVV10, 0.33 (29%) in optB88-vdW and 0.29 (25%) in RPBE. In rev-vdW-DF2, all of them were too strong. RPBE's error is mostly that of NH₃ and two alkanes, which it binds too weakly or not at all. In rev-vdW-DF2, 7 differences between them of over 0.2 eV (0.61 on average) were 25% off, and 100% had the right sign. So rev-vdW-DF2 missed our pass mark (0.2 eV and 25%, with differences under 50% off and 85% right in sign). Trends between faces are barely tested. No measured case had a halogen, a precursor or a large ligand, or was on Mo or a compound.", "A random 75 early fragments were searched again, about three times as hard and from another seed. In rev-vdW-DF2 that found a state over 0.1 eV lower (3% of a mean formation energy) in 6 of them, by at most 0.8 eV. The larger ones among them had had about 50 to 65 starts on PET-MAD, where later ones have 112."], "first_starts_that_became_something_else_on_PET-MAD": {"cyclo[C(CH2)CH2N]*": 9, "cyclo[C(N)CH2CH2]*": 1}, "formation_energy_eV": {"reaction": "3 CH4(g) + NH3(g) → CH2C(CH2)N* + 5.5 H2(g)", "rev-vdW-DF2": 3.07, "r²SCAN+rVV10": 3.41, "optB88-vdW": 3.08, "RPBE": 4.52, "range": "1.45 eV, 41% of their mean size (0.34 eV without RPBE)", "signs": "agree"}, "in_rev-vdW-DF2": {"bonded": "C to 1 Ni (×2); N to 2 Ni and 1 Si", "bonds_to_the_slab_Å": {"C1–Ni(s)": [2.03], "C5–Ni(s)": [2.02], "N8–Si(s)": [1.88], "N8–Ni(s)": [1.88, 1.95]}, "own_bonds_Å": {"C1–H2": 1.1, "C1–H3": 1.1, "C1–C4": 1.46, "C4–C5": 1.43, "C5–H6": 1.09, "C5–H7": 1.09, "C4–N8": 1.4}, "bader_charge_e": -1.22, "bader_charges_e": {"C1": -0.14, "H2": 0.03, "H3": 0.03, "C4": 0.32, "C5": -0.15, "H6": 0.04, "H7": 0.04, "N8": -1.39}, "work_function_eV": {"clean": 4.95, "with_it": 4.71}, "d_band_centre_of_the_bonded_atoms_when_clean_eV": -1.48, "largest_move_of_a_slab_atom_Å": 0.41, "wavenumbers_cm-1": "115 213 267 342 346 377 477 586 598 693 722 838 892 935 975 1031 1229 1282 1411 1420 2987 3016 3066 3106", "poses_and_their_eV_above_it_on_the_structures_mesh": [["C to 1 Ni (×2); N to 2 Ni and 1 Si", 0.0], ["C to 1 Ni (×3); N to 2 Ni and 1 Si", 0.26], ["C to 1 Ni (×2); C to 1 Si; N to 2 Ni and 1 Si", 0.31], ["C to 1 Ni (×3); N to 1 Ni and 1 Si", 0.39], ["C to 1 Ni (×3); N to 2 Ni and 1 Si", 0.62]], "structure_Å": "C1 0.00 0.00 1.47; H2 1.08 0.17 1.56; H3 -0.60 0.60 2.17; C4 -0.37 -1.41 1.40; C5 -1.60 -1.92 1.90; H6 -1.66 -3.00 2.04; H7 -2.12 -1.32 2.65; N8 0.50 -2.24 0.68; Ni(s) -0.57 0.51 -0.41; Ni(s) -2.36 -1.39 0.11; Si(s) -0.04 -1.69 -1.02; Ni(s) 2.17 -2.13 -0.31; Ni(s) 0.45 -4.02 0.05"}, "run_times": ["a search for a fragment's poses with the learned potential PET-MAD (80 atoms): 710 s on 16 vCPUs (Intel Xeon).", "relaxations with a learned potential, and not DFT (80 atoms): 19 s on one shared H100.", "rev-vdW-DF2 relaxation of a slab, 6 runs (72 to 80 atoms): 23 to 352 s each on 16 vCPUs (AMD EPYC, Intel Xeon).", "rev-vdW-DF2 single point on a slab, with a search for lower electronic states, 3 runs (72 to 80 atoms): 21 to 207 s each on 16 vCPUs (AMD EPYC).", "r²SCAN+rVV10 single point on a slab, with a search for lower electronic states, 2 runs (72 to 80 atoms): 89 to 120 s each on 16 vCPUs (AMD EPYC).", "optB88-vdW single point on a slab, with a search for lower electronic states, 2 runs (72 to 80 atoms): 32 to 52 s each on 16 vCPUs (AMD EPYC).", "RPBE single point on a slab, with a search for lower electronic states, 2 runs (72 to 80 atoms): 26 to 35 s each on 16 vCPUs (AMD EPYC).", "rev-vdW-DF2 force constants of an adsorbate by finite differences in the DFT code, 2 runs (80 atoms): 266 to 1,011 s each on 16 vCPUs (AMD EPYC, Intel Xeon)."]}